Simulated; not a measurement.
{"formula": "Pt6AgIn8", "space_group": "R-3", "property": "Bader charges", "method": {"name": "r²SCAN, with Bader's analysis of the density", "program": "our DFT code", "known_error": "In our tests on over 100 crystals, our DFT code's and VASP's mean charges of an element differed by 0.01 e in the median, and by about 0.3 e at most, in perchlorates, where our DFT code's match a calculation with all the electrons."}, "notes": ["A Bader charge is not an oxidation state: in a salt it's usually smaller, and in an alloy it also counts how the atoms share the space.", "Our own script averages the atoms' charges, and gives any maximum of the density on a bond between two like atoms of a non-metal or metalloid to those atoms.", "Electrons between the atoms, as in an electride, count as an atom's unless the density has a maximum there.", "The values leave out spin–orbit coupling."], "structure": {"cell": {"a": 7.898, "c": 16.644}, "sites": [["Pt", "18f", 0.0017, 0.3441, 0.9439], ["Ag", "3a", 0, 0, 0], ["In", "6c", 0, 0, 0.3329], ["In", "18f", 0.0046, 0.3187, 0.1143]], "relaxed_in": "r²SCAN", "starting_structure": "a calculated one from the Alexandria database"}, "values": {"mean_charges_e": {"Pt": -1.07, "Ag": 0.1, "In": 0.79}, "mean_basin_volumes_Å3": {"Pt": 23.0, "Ag": 17.8, "In": 18.0}}, "ground_state": {"method": "r²SCAN", "program": "our DFT code", "energy_above_hull_meV_per_atom": 26, "magnetic_order": "none"}, "run_times": {"this_property": ["Our DFT code, r²SCAN single point with Bader charges (15 atoms, 324 k-points): 14 s on 16 vCPUs (AMD EPYC)."]}}